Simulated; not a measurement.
{"material": "amorphous SiO₂/largely crystalline HfO₂ with an oxide layer of 75% Al and 25% Li", "family": "dipole layers between amorphous silica and largely crystalline hafnia", "design": {"dopant": "Al", "codopant": "Li", "share": 25}, "added_cations_1e14_per_cm2": {"Al": 5.44, "Li": 1.81}, "method": "Learned potentials made this structure. NEP89 quenched the two films, and PET-MAD relaxed them, and then, with every mass set to 25 u, melted the middle of the stack at 5000 K, held it at 3200 K for 4.5 ps, cooled it to 1400 K in 9 ps and then to 100 K, and relaxed it. r²SCAN at 500 eV (PAW, Γ point, dipole correction) then relaxed it for up to 12 steps, towards 0.12 eV/Å. Atoms tagged 0 stayed where the potentials put them, and those tagged 2 moved as one body. The undoped stacks' and crystalline oxides' values were calculated beforehand in the DFT code, with the same PAW files. A threshold shift is the vacuum step of a blank, which is the same stack with a layer of HfO₂, less this stack's.", "check_against_measurements": "This method missed its check: for six elements, differences between mean shifts were 0.32 V off, where 0.25 was allowed and predicting no change gives 0.44. That supports a large change's direction, and not its size. The other quantities are unchecked. Measured with Al alone, in other stacks: +40 mV for each 10¹⁴/cm² (Suarez-Segovia et al., IEEE Electron Device Letters), and +0.12 V for 0.56 nm of its oxide (Zheng et al., IEEE Transactions on Electron Devices, 2022). No measured shift was compared for Li.", "limits": "There is no silicon channel, gate metal or fixed charge, and the layer was put at the interface by hand. The potentials have no explicit long-range electrostatics. PET-MAD's energies favour large dipoles more than r²SCAN's do, so it probably exaggerates differences between layers. The slab's free faces can set its gap. The melt's height is fixed by an assumed volume for each oxide, which the added thickness mostly repeats.", "note": "This is one small glass. Its step scatters from glass to glass by 0.6 to 1.2 V, depending on the layer, so only the mean of many is a prediction. A state's shares are as the DFT code divides it among the atoms, and another division would give other shares.", "zero_of_the_shifts": "The blank only adds HfO₂ to HfO₂, which should shift nothing, yet its vacuum step lies 0.26 ± 0.05 V from that of the stack with no layer, for an unknown cause. So the zero of these shifts is unsure by about that much, and those from the blank were mostly more negative than the measured ones.", "threshold_shift_of_all_cells_V": {"mean": -0.305, "standard_error": 0.081, "cells": 128, "mean_from_the_stack_with_no_layer": -0.041}, "r2SCAN": {"vacuum_step_hafnia_less_silica_eV": -1.449, "slab_gap_eV": 4.467, "highest_filled_state_shares": {"O": 0.95, "Si": 0.0, "Hf": 0.05, "Al": 0.0, "Li": 0.0}, "lowest_empty_state_shares": {"O": 0.42, "Si": 0.0, "Hf": 0.56, "Al": 0.01, "Li": 0.0}, "threshold_shift_V": 0.026, "largest_force_left_eV_per_angstrom": 0.09, "dopants": {"Al": {"effective_coordination_number": 4.07, "oxygen_bond_angstrom": 1.777, "share_of_its_oxygens_on_Si": 0.38, "share_of_its_oxygens_on_Hf": 0.67}, "Li": {"effective_coordination_number": 2.9, "oxygen_bond_angstrom": 2.037, "share_of_its_oxygens_on_Si": 0.43, "share_of_its_oxygens_on_Hf": 0.71}}, "Si_O_Si_bridges": 43, "oxygens_on_one_Si": 10, "O_O_bonds": 0}, "structure_from_the_learned_potentials": {"cell_angstrom": [10.5, 10.5, 28.0], "elements": "O O Si O O O O O O Si Si O Si Si Si O O O Si O O O Si O O O Si Si O O Si O O O Si O Si O O Si O O O O O Si O Si O Si Si O O Si Si Si O O O O O Si O O O O Si Si O O O O Hf Hf O Hf O O Hf O Hf O O Hf Hf O Hf O Hf O O O O O O Hf O O O O O Hf O Hf O O Hf Hf O O Hf O O O O O O O O O Hf O O O O Hf O O Hf Hf Hf O O Hf O Hf Hf O O O O O Hf O O Al Li O O Al O O Li O Al O Al O Al O Al O", "tags": "100001000111110101000100000111101001000111011101100111001001000100101010111212121111222121222211111122111121212122212122121122121111222222221122111111111111111111", "positions_angstrom": [[5.266, 4.58, 10.091], [2.27, 1.735, 8.302], [4.449, 5.534, 6.104], [8.019, 7.15, 5.112], [8.524, 3.012, 6.336], [10.153, 5.358, 10.301], [5.318, 6.712, 5.363], [0.569, 9.319, 8.552], [6.514, 10.289, 7.602], [2.803, 0.717, 9.521], [2.338, 8.037, 11.711], [5.697, 8.745, 9.555], [1.712, 3.614, 11.327], [2.822, 1.131, 14.231], [6.81, 8.898, 8.419], [1.721, 0.437, 10.661], [5.598, 1.404, 5.739], [8.327, 9.029, 9.053], [6.651, 0.181, 6.004], [6.735, 7.722, 7.31], [9.37, 0.597, 7.755], [3.107, 2.91, 11.705], [8.494, 4.187, 7.449], [1.124, 5.967, 8.227], [9.398, 8.479, 6.803], [2.342, 7.92, 7.081], [1.857, 1.486, 6.714], [9.765, 3.746, 10.07], [4.202, 1.114, 10.304], [1.677, 7.693, 15.705], [7.334, 3.255, 12.064], [7.057, 4.287, 8.149], [4.26, 5.216, 12.542], [2.818, 5.676, 6.01], [5.484, 4.293, 8.494], [0.783, 3.977, 12.562], [4.62, 2.615, 6.237], [8.17, 0.663, 5.567], [8.886, 5.684, 7.033], [5.471, 8.495, 11.128], [2.278, 6.904, 12.926], [5.814, 6.928, 11.34], [1.88, 10.378, 6.482], [3.842, 8.605, 11.505], [0.584, 2.852, 10.41], [1.122, 5.941, 9.832], [4.791, 5.529, 7.7], [3.327, 5.87, 13.683], [6.519, 9.37, 11.971], [1.972, 9.331, 7.716], [1.638, 6.504, 6.761], [8.411, 3.286, 10.84], [1.427, 1.017, 13.464], [5.498, 5.375, 11.497], [9.27, 1.555, 6.432], [6.573, 7.714, 5.69], [1.602, 7.394, 10.42], [0.367, 1.914, 6.155], [4.869, 4.063, 5.504], [5.925, 2.43, 11.798], [4.868, 2.918, 7.838], [9.285, 6.987, 6.15], [3.149, 9.836, 8.708], [6.853, 4.825, 12.232], [9.59, 3.572, 8.477], [6.321, 9.27, 5.217], [4.373, 1.886, 11.726], [9.541, 9.507, 8.059], [1.231, 8.991, 12.484], [3.066, 2.214, 5.917], [2.201, 4.907, 10.448], [0.346, 6.641, 5.759], [5.092, 4.462, 18.759], [8.463, 4.797, 18.713], [9.973, 8.556, 18.266], [3.159, 0.697, 21.351], [10.033, 3.463, 18.505], [8.408, 9.789, 20.872], [4.867, 9.551, 18.786], [6.657, 7.384, 22.886], [10.278, 1.919, 17.323], [5.044, 0.156, 17.154], [10.284, 5.805, 19.247], [6.565, 1.652, 17.399], [10.158, 5.945, 21.362], [3.154, 4.571, 22.836], [8.412, 3.28, 22.459], [6.564, 8.338, 18.534], [4.91, 8.532, 22.456], [6.584, 0.431, 19.227], [1.41, 7.061, 21.07], [4.907, 1.816, 21.065], [4.909, 7.063, 21.068], [3.156, 9.821, 22.819], [10.143, 9.04, 15.613], [8.368, 9.625, 18.786], [1.233, 0.428, 17.064], [3.348, 0.458, 19.109], [1.836, 2.86, 17.626], [9.634, 0.753, 18.875], [10.157, 7.383, 22.885], [3.159, 5.944, 21.362], [6.647, 5.733, 19.31], [1.322, 4.588, 18.797], [5.109, 5.961, 17.321], [0.34, 3.5, 15.52], [6.658, 5.947, 21.359], [3.246, 1.232, 17.189], [10.162, 2.13, 22.879], [6.124, 1.883, 15.478], [8.409, 8.535, 22.457], [2.953, 2.419, 15.293], [8.414, 4.539, 20.879], [1.413, 1.815, 21.06], [1.404, 9.786, 20.872], [6.986, 3.372, 18.401], [6.661, 9.827, 22.828], [3.178, 8.404, 17.831], [4.914, 9.788, 20.873], [10.163, 4.573, 22.837], [1.038, 8.975, 17.202], [3.158, 2.127, 22.886], [8.161, 5.977, 17.23], [2.083, 5.292, 16.978], [4.904, 4.537, 20.88], [4.908, 3.28, 22.46], [6.75, 7.804, 15.851], [6.659, 4.574, 22.83], [3.368, 6.783, 16.62], [8.102, 9.077, 15.416], [0.371, 7.879, 14.099], [3.217, 5.329, 19.251], [8.407, 7.064, 21.068], [10.16, 0.696, 21.352], [6.658, 2.133, 22.882], [1.409, 8.53, 22.457], [6.658, 0.698, 21.354], [3.161, 7.381, 22.888], [10.158, 9.825, 22.827], [8.41, 1.815, 21.066], [7.801, 10.288, 16.972], [4.615, 2.726, 17.782], [1.411, 3.279, 22.458], [1.409, 4.535, 20.877], [2.301, 4.873, 14.466], [0.704, 0.231, 12.043], [8.296, 6.369, 13.348], [4.144, 6.678, 14.79], [8.064, 2.826, 13.41], [8.136, 9.773, 12.581], [10.128, 6.07, 14.053], [4.107, 1.094, 13.147], [5.178, 0.311, 14.883], [9.491, 0.091, 11.942], [0.467, 4.54, 14.116], [3.25, 0.034, 15.345], [6.689, 6.907, 17.401], [7.652, 0.102, 14.149], [7.7, 1.818, 14.749], [8.808, 8.318, 13.498], [2.021, 3.765, 15.97], [8.565, 2.075, 16.293]]}, "structure_after_r2SCAN": {"cell_angstrom": [10.5, 10.5, 28.0], "elements": "O O Si O O O O O O Si Si O Si Si Si O O O Si O O O Si O O O Si Si O O Si O O O Si O Si O O Si O O O O O Si O Si O Si Si O O Si Si Si O O O O O Si O O O O Si Si O O O O Hf Hf O Hf O O Hf O Hf O O Hf Hf O Hf O Hf O O O O O O Hf O O O O O Hf O Hf O O Hf Hf O O Hf O O O O O O O O O Hf O O O O Hf O O Hf Hf Hf O O Hf O Hf Hf O O O O O Hf O O Al Li O O Al O O Li O Al O Al O Al O Al O", "tags": "100001000111110101000100000111101001000111011101100111001001000100101010111212121111222121222211111122111121212122212122121122121111222222221122111111111111111111", "positions_angstrom": [[5.301, 4.538, 10.086], [2.27, 1.735, 8.302], [4.449, 5.534, 6.104], [8.019, 7.15, 5.112], [8.524, 3.012, 6.336], [10.214, 5.331, 10.321], [5.318, 6.712, 5.363], [0.569, 9.319, 8.552], [6.514, 10.289, 7.602], [2.841, 0.723, 9.504], [2.44, 7.963, 11.705], [5.702, 8.724, 9.55], [1.782, 3.552, 11.288], [2.993, 1.013, 14.17], [6.81, 8.898, 8.419], [1.81, 0.442, 10.683], [5.598, 1.404, 5.739], [8.327, 9.027, 9.052], [6.651, 0.181, 6.004], [6.735, 7.722, 7.31], [9.37, 0.597, 7.755], [3.187, 2.87, 11.675], [8.494, 4.187, 7.449], [1.124, 5.967, 8.227], [9.398, 8.479, 6.803], [2.342, 7.92, 7.081], [1.857, 1.486, 6.714], [9.832, 3.721, 10.054], [4.273, 1.116, 10.223], [1.848, 7.527, 15.665], [7.42, 3.19, 12.032], [7.057, 4.287, 8.149], [4.372, 5.13, 12.507], [2.818, 5.676, 6.01], [5.484, 4.293, 8.494], [0.841, 3.842, 12.534], [4.62, 2.615, 6.237], [8.17, 0.663, 5.567], [8.886, 5.684, 7.033], [5.559, 8.429, 11.123], [2.376, 6.799, 12.896], [5.924, 6.864, 11.293], [1.88, 10.378, 6.482], [3.943, 8.528, 11.529], [0.664, 2.834, 10.328], [1.18, 5.909, 9.831], [4.791, 5.529, 7.7], [3.441, 5.769, 13.645], [6.637, 9.282, 11.946], [1.972, 9.331, 7.716], [1.638, 6.504, 6.761], [8.495, 3.225, 10.818], [1.558, 0.907, 13.473], [5.604, 5.319, 11.478], [9.27, 1.555, 6.432], [6.573, 7.714, 5.69], [1.684, 7.356, 10.41], [0.367, 1.914, 6.155], [4.869, 4.063, 5.504], [6.008, 2.393, 11.736], [4.868, 2.918, 7.838], [9.285, 6.987, 6.15], [3.149, 9.836, 8.708], [6.962, 4.766, 12.2], [9.59, 3.572, 8.477], [6.321, 9.27, 5.217], [4.458, 1.851, 11.658], [9.541, 9.507, 8.059], [1.352, 8.913, 12.487], [3.066, 2.214, 5.917], [2.262, 4.871, 10.437], [0.346, 6.641, 5.759], [5.323, 4.322, 18.667], [8.694, 4.652, 18.615], [10.187, 8.399, 18.224], [3.403, 0.544, 21.259], [10.253, 3.308, 18.421], [8.652, 9.635, 20.78], [5.095, 9.4, 18.7], [6.901, 7.23, 22.793], [10.492, 1.78, 17.223], [5.257, 0.003, 17.075], [10.525, 5.65, 19.15], [6.772, 1.512, 17.327], [10.402, 5.791, 21.27], [3.398, 4.417, 22.744], [8.656, 3.126, 22.366], [6.787, 8.186, 18.447], [5.154, 8.378, 22.364], [6.808, 0.286, 19.142], [1.654, 6.907, 20.978], [5.151, 1.662, 20.973], [5.153, 6.909, 20.975], [3.4, 9.667, 22.727], [10.311, 8.898, 15.571], [8.589, 9.481, 18.702], [1.45, 0.275, 16.99], [3.585, 0.314, 19.035], [2.056, 2.704, 17.558], [9.846, 0.607, 18.776], [10.401, 7.229, 22.793], [3.403, 5.79, 21.27], [6.881, 5.599, 19.21], [1.547, 4.424, 18.719], [5.329, 5.81, 17.224], [0.537, 3.346, 15.497], [6.902, 5.794, 21.267], [3.462, 1.084, 17.119], [10.406, 1.977, 22.787], [6.299, 1.744, 15.419], [8.653, 8.381, 22.365], [3.158, 2.295, 15.223], [8.658, 4.386, 20.787], [1.657, 1.661, 20.968], [1.648, 9.633, 20.78], [7.206, 3.238, 18.316], [6.905, 9.673, 22.736], [3.385, 8.279, 17.761], [5.158, 9.634, 20.781], [10.407, 4.419, 22.744], [1.227, 8.829, 17.136], [3.403, 1.974, 22.793], [8.387, 5.825, 17.132], [2.31, 5.134, 16.911], [5.148, 4.383, 20.788], [5.152, 3.126, 22.368], [6.96, 7.663, 15.779], [6.903, 4.42, 22.738], [3.569, 6.647, 16.577], [8.278, 8.956, 15.33], [0.526, 7.726, 14.071], [3.453, 5.211, 19.163], [8.651, 6.91, 20.976], [10.404, 0.542, 21.26], [6.902, 1.98, 22.789], [1.653, 8.377, 22.365], [6.902, 0.544, 21.262], [3.405, 7.227, 22.796], [10.402, 9.671, 22.735], [8.654, 1.661, 20.974], [8.01, 10.147, 16.895], [4.83, 2.584, 17.711], [1.655, 3.126, 22.366], [1.653, 4.382, 20.785], [2.435, 4.736, 14.395], [0.813, 0.145, 12.054], [8.453, 6.248, 13.303], [4.283, 6.572, 14.734], [8.16, 2.746, 13.366], [8.279, 9.654, 12.513], [10.262, 5.931, 14.057], [4.229, 1.004, 13.046], [5.371, 0.171, 14.807], [9.612, 0.011, 11.89], [0.6, 4.401, 14.102], [3.461, -0.097, 15.255], [6.909, 6.75, 17.319], [7.812, -0.017, 14.079], [7.865, 1.69, 14.68], [8.981, 8.198, 13.414], [2.232, 3.623, 15.907], [8.768, 1.928, 16.203]]}, "run_times": ["melt and quench of 2 cells with the learned potential PET-MAD, 64 runs (162 atoms): 2,732 to 5,122 s each on 4 vCPUs (AMD EPYC, Intel Xeon).", "r²SCAN relaxation, 128 runs (162 atoms): 128 to 1,038 s each on 16 vCPUs (AMD EPYC, Intel Xeon).", "HSE06 single point, 4 runs (162 atoms): 562 to 957 s each on 16 vCPUs (AMD EPYC, Intel Xeon)."]}